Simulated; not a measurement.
{"formula": "K2S3", "space_group": "Cmc2_1", "property": "Seebeck coefficient against doping and temperature", "of": {"carriers": "electrons"}, "method": {"name": "Boltzmann equation at a constant relaxation time, on r²SCAN's bands with spin–orbit coupling and without rVV10", "program": "The DFT code and BoltzTraP2 26.3.1", "known_error": "In our only tests with gaps over 1 eV in r²SCAN, on three oxides and TiCoSb, whose gaps reach 2.2 eV, it fell short of all 14 measured coefficients, typically by a third."}, "notes": ["BoltzTraP2 interpolated the bands from 241 k-points that symmetry leaves distinct, and misses further points near the edges by about 1 meV.", "Each mass is that of one parabolic band with as many electrons and the same conductivity or Seebeck coefficient.", "While one sign of carrier conducts, the coefficient depends on how the relaxation time changes with energy, and not on its length. The second set of values has scattering in proportion to the density of states, which in doped crystals missed measurements by more, nearly always falling short, and sometimes had the wrong sign.", "The highest power factor is sought among the dopings of 10¹⁷ to 10²¹ per cm³ that give the coefficient the carriers' own sign, and leave the Fermi level within 0.5 eV of the gap.", "Doping only moves the Fermi level in the static crystal's bands, which is crude at 10²¹ per cm³. Phonon drag and polarons are left out, and whether the crystal can be so doped or so heated isn't calculated.", "The remaining notes are on the crystal's structure and ground state.", "The gap in r²SCAN+rVV10 is typically 20 to 30% too narrow, by our tests."], "caution": "Some of these results are doubtful; see the notes after them.", "structure": {"cell": {"a": 7.263, "b": 9.904, "c": 7.325}, "sites": [["K", "4a", 0, 0.077, 0], ["K", "4a", 0, 0.395, 0.2266], ["S", "4a", 0, 0.2956, 0.6811], ["S", "8b", 0.2298, 0.341, 0.8424]], "relaxed_in": "r²SCAN+rVV10", "starting_structure": "a measured one from the Crystallography Open Database"}, "values": {"net_doping_per_cm3": [1e+18, 1e+19, 1e+20, 1e+21], "seebeck_coefficient_microvolt_per_K": {"300 K": [-491, -296, -124, -29], "600 K": [-587, -390, -202, -58], "900 K": [-640, -442, -249, -82]}, "seebeck_coefficient_with_scattering_by_density_of_states_microvolt_per_K": {"300 K": [-436, -243, -81, -23], "600 K": [-529, -332, -150, -44], "900 K": [-586, -389, -200, -61]}, "seebeck_coefficient_by_axis_microvolt_per_K": {"a": {"300 K": [-492, -296, -126, -30], "600 K": [-589, -392, -204, -57], "900 K": [-642, -444, -250, -79]}, "b": {"300 K": [-481, -285, -107, 9], "600 K": [-550, -352, -157, 7], "900 K": [-584, -386, -189, -7]}, "c": {"300 K": [-491, -296, -124, -30], "600 K": [-587, -390, -203, -63], "900 K": [-642, -445, -252, -89]}}, "conductivity_over_relaxation_time_1e18_per_ohm_m_s": {"300 K": [0.046, 0.46, 4.4, 35], "600 K": [0.043, 0.43, 4.2, 35], "900 K": [0.04, 0.4, 3.9, 34]}, "conductivity_over_relaxation_time_by_axis_1e18_per_ohm_m_s": {"a": {"300 K": [0.092, 0.92, 8.9, 74], "600 K": [0.087, 0.87, 8.5, 72], "900 K": [0.082, 0.82, 8.0, 69]}, "b": {"300 K": [0.0057, 0.057, 0.51, 1.2], "600 K": [0.0045, 0.045, 0.4, 1.1], "900 K": [0.0034, 0.034, 0.3, 1.1]}, "c": {"300 K": [0.04, 0.4, 3.9, 31], "600 K": [0.038, 0.37, 3.6, 31], "900 K": [0.035, 0.35, 3.5, 31]}}, "undoped_seebeck_coefficient_microvolt_per_K": {"900 K": -798}, "undoped_seebeck_coefficient_with_scattering_by_density_of_states_microvolt_per_K": {"900 K": -908}, "undoped_seebeck_coefficient_by_axis_microvolt_per_K": {"a": {"900 K": -894}, "b": {"900 K": -212}, "c": {"900 K": -672}}, "undoped_conductivity_over_relaxation_time_1e18_per_ohm_m_s": {"900 K": 0.00083}, "undoped_conductivity_over_relaxation_time_by_axis_1e18_per_ohm_m_s": {"a": {"900 K": 0.0016}, "b": {"900 K": 9.9e-05}, "c": {"900 K": 0.00078}}, "undoped_carriers_of_each_sign_per_cm3": {"900 K": 1.9e+16}, "fermi_level_above_the_conduction_band_bottom_eV": {"300 K": [-0.08, -0.02, 0.07, 0.31], "600 K": [-0.22, -0.1, 0.04, 0.31], "900 K": [-0.39, -0.21, -0.01, 0.3]}, "conductivity_mass_in_electron_masses": {"300 K": [0.61, 0.62, 0.64, 0.8], "600 K": [0.66, 0.66, 0.67, 0.81], "900 K": [0.7, 0.7, 0.72, 0.84]}, "seebeck_mass_in_electron_masses": {"300 K": [0.98, 0.98, 1.0, 0.98], "600 K": [1.0, 1.0, 1.1, 0.98], "900 K": [1.0, 1.0, 1.0, 0.95]}, "highest_power_factor_over_relaxation_time_1e10_W_per_m_K2_s": {"300 K": 6.8, "600 K": 19, "900 K": 31}, "doping_at_that_power_factor_per_cm3": {"300 K": 1e+20, "600 K": 2e+20, "900 K": 3e+20}, "seebeck_coefficient_at_that_power_factor_microvolt_per_K": {"300 K": -122, "600 K": -140, "900 K": -155}, "gap_of_these_bands_eV": 1.58}, "ground_state": {"method": "r²SCAN+rVV10", "program": "dft", "energy_above_hull_meV_per_atom": 0, "magnetic_order": "none"}, "notes_on_the_results": {"notes": ["The bands have a gap of 1.58 eV, against a gap of 1.59 eV without spin–orbit coupling.", "Within 0.3 eV of their bottom, the conduction bands have minima at the zone-boundary point k = (0, 1, 0) (one valley). Here k is in the reciprocal axes of the conventional cell. Valleys with a barrier of under 15 meV between them count as one.", "The undoped values hang on the gap, and the coefficient above all on the assumption that electrons and holes have the same relaxation time. At 900 K they hold only for a perfect crystal, since a real one's defects can outnumber so few carriers. At 900 K the coefficient can be tens of μV/K off, since the sums count no state over 18 kT from the Fermi level. At 300 and 600 K the gap is too wide for the sums to give them.", "The values without an axis are for grains of all orientations side by side. It can conduct under 5% as well along b as it does at best, so the coefficient there is of little use.", "The remaining notes are on the crystal's structure and ground state.", "Learned potentials relaxed some other structures of this formula and put them higher, and DFT didn't calculate them, so one may still be lower."]}, "run_times": {"this_property": ["r²SCAN single point, 2 runs (10 atoms): 11 s (48 k-points) and 20 s (144 k-points) on 4 vCPUs.", "r²SCAN single point with band energies, 3 runs (10 atoms, 48 k-points): from 9 s (bands at 17 k-points) to 15 s (bands at 53 k-points) on 4 vCPUs (AMD EPYC), summing to 35 s.", "r²SCAN+SOC single point with band energies, 3 runs (10 atoms, 48 k-points): from 12 s (bands at 32 k-points) to 38 s (bands at 121 k-points) on 16 vCPUs (AMD EPYC), summing to 82 s.", "BoltzTraP2, band interpolation and Boltzmann transport (10 atoms, 12 bands, 241 irreducible k-points): 4 s on 4 vCPUs (Intel Xeon).", "BoltzTraP2, band interpolation and search for valleys (10 atoms, 12 bands, 241 irreducible k-points): 2 s on 4 vCPUs (Intel Xeon).", "Together these used 27 vCPU-minutes."]}}